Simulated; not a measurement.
{"formula": "YAlSe3", "space_group": "Pm", "property": "refractive index and optical absorption", "method": {"name": "r²SCAN+rVV10 by independent particles, moved to HSE06's gap, without excitons, local fields, phonons or spin–orbit coupling", "program": "dft", "known_error": "In our tests on 54 crystals with direct gaps over 1.2 eV, it missed the refractive index measured below the gap by 3% on average, while Abbe numbers were about a quarter too high, and absorption near the edge was often only half the measured."}, "notes": ["The onsets share the error of HSE06's gap. In our tests on 150 semiconductors to which it gave 1 to 4 eV, HSE06 missed the measured gap by 0.3 eV on average, and was up to about 1 eV too narrow in ionic ones.", "The remaining notes are on the crystal's structure and ground state.", "The gap in r²SCAN+rVV10 is typically 20 to 30% too narrow, by our tests."], "caution": "Some of these results are doubtful; see the notes after them.", "values": {"refractive_index_at_long_wavelengths": 2.42, "electronic_permittivity": 5.84, "refractive_index_at_589_nm": 2.61, "refractive_index_at_589_nm_by_polarisation": {"at 25° from a": 2.49, "at 29° from c": 2.63, "along b": 2.7}, "birefringence_at_long_wavelengths": 0.113, "birefringence_at_589_nm": 0.207, "abbe_number": null, "onset_of_direct_absorption_at_1_per_μm_eV": 2.46, "onset_above_band_gap_eV": 0.07, "onset_of_direct_absorption_at_10_per_μm_eV": 2.74, "direct_absorption_at_589_nm_per_μm": 0, "efficiency_of_an_ideal_solar_cell_0.5_μm_thick_by_direct_absorption_percent": 13.0}, "structure": {"cell": {"a": 7.236, "b": 3.883, "c": 9.793, "beta": 93.71}, "sites": [["Y", "1a", 0, 0, 0], ["Y", "1a", 0.3061, 0, 0.3614], ["Al", "1b", 0.0765, 0.5, 0.7204], ["Al", "1b", 0.7497, 0.5, 0.3478], ["Se", "1a", 0.2615, 0, 0.787], ["Se", "1a", 0.7037, 0, 0.2007], ["Se", "1b", 0.0466, 0.5, 0.4724], ["Se", "1b", 0.2189, 0.5, 0.1473], ["Se", "1b", 0.5251, 0.5, 0.506], ["Se", "1b", 0.8054, 0.5, 0.8431]], "relaxed_in": "r²SCAN+rVV10", "starting_structure": "a calculated one from the Alexandria database"}, "ground_state": {"method": "r²SCAN+rVV10", "program": "dft", "energy_above_hull_meV_per_atom": 30, "magnetic_order": "none"}, "notes_on_the_results": {"notes": ["Every transition is moved up by 0.47 eV, which makes the least direct gap 2.41 eV, as in HSE06. That is also its band gap, to within 0.02 eV.", "The transition across r²SCAN+rVV10's least direct gap, at Γ, is weak: its Kane energy 2|p|²/m is 0.73 eV, as a mean over polarisations. The first transition at that point whose mean Kane energy is 1 eV or more lies 1.12 eV higher.", "Some polarisation reaches 1 per μm at 2.42 eV, and at 3.12 eV all of them do, a spread of 0.71 eV. The first polarisation lies along b and the last at 37° from a, 90° apart.", "Up to 9 eV, the mean ε₂, smoothed by 0.1 eV, has peaks of 1.5 at 2.8 eV and 9.1 at 6.5 eV.", "The mean index rises by 0.2858 from 656 to 486 nm, for an Abbe number of 5.6, which doesn't count, since the crystal absorbs at or near those wavelengths.", "Sunlight (AM1.5G) offers 7.6 mA/cm² above the band gap of 2.39 eV, of which a film 500 nm thick on a mirror, with no reflection at its front, absorbs 6.8. With only the radiative loss of a perfect absorber with that gap, a film's efficiency would be 13.0%.", "Spin–orbit coupling, which is left out, narrows the band gap by 0.08 eV, and may move the onsets by as much."]}, "run_times": {"this_property": ["HSE06 single point with band energies (10 atoms, 36 k-points, bands at 5 k-points): 24 s on 16 vCPUs (AMD EPYC).", "r²SCAN+rVV10 single point with independent-particle optics (10 atoms, 60 k-points, 30-point k-mesh for the optics, 122 bands, k·p interpolation between the k-points): 53 s on 4 vCPUs (AMD EPYC).", "r²SCAN+rVV10 single point with independent-particle optics (10 atoms, 60 k-points, 1 k-point for the optics, 29 empty bands): 39 s on 4 vCPUs (AMD EPYC).", "Together these used 13 vCPU-minutes."]}}